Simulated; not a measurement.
{"formula": "ZnGa2Te2Se2", "space_group": "P1", "property": "Bader charges", "method": {"name": "r²SCAN+rVV10, with Bader's analysis of the density", "program": "our DFT code", "known_error": "In our tests on over 100 crystals, our DFT code's and VASP's mean charges of an element differed by 0.01 e in the median, and by about 0.3 e at most, in perchlorates, where our DFT code's match a calculation with all the electrons."}, "notes": ["A Bader charge is not an oxidation state: in a salt it's usually smaller, and in an alloy it also counts how the atoms share the space.", "Our own script averages the atoms' charges, and gives any maximum of the density on a bond between two like atoms of a non-metal or metalloid to those atoms.", "The values leave out spin–orbit coupling.", "The remaining notes are on the crystal's structure and ground state.", "The gap in r²SCAN+rVV10 is typically 20 to 30% too narrow, by our tests.", "With spin–orbit coupling a gap in r²SCAN+rVV10 is usually too narrow, so it needn't be nearer the real one than the gap without."], "values": {"mean_charges_e": {"Zn": 0.69, "Ga": 0.88, "Te": -0.48, "Se": -0.75}, "mean_basin_volumes_Å3": {"Zn": 15.8, "Ga": 16.2, "Te": 38.0, "Se": 32.0}}, "structure": {"cell": {"a": 5.717, "b": 5.787, "c": 6.928, "alpha": 113.6, "beta": 113.98, "gamma": 90.07}, "sites": [["Zn", "1a", 0, 0, 0], ["Ga", "1a", 0.2722, 0.7675, 0.4973], ["Ga", "1a", 0.4993, 0.535, 0.9952], ["Te", "1a", 0.0995, 0.1506, 0.7246], ["Te", "1a", 0.868, 0.3905, 0.2714], ["Se", "1a", 0.3942, 0.9025, 0.2544], ["Se", "1a", 0.6319, 0.6291, 0.7386]], "relaxed_in": "r²SCAN+rVV10", "starting_structure": "a calculated one from the Open Quantum Materials Database"}, "ground_state": {"method": "r²SCAN+rVV10", "program": "our DFT code", "energy_above_hull_meV_per_atom": 15, "magnetic_order": "none"}, "run_times": {"this_property": ["Our DFT code, r²SCAN+rVV10 single point with Bader charges (7 atoms, 240 k-points): 19 s on 16 vCPUs (AMD EPYC)."]}}